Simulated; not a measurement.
{"formula": "ScCmO4", "space_group": "P4/mmm", "property": "electric field gradients and quadrupole couplings", "method": {"name": "r²SCAN", "program": "dft", "known_error": "In our tests on 74 crystals, none a known magnet or with a U, 83 quadrupole couplings lay typically 10% from the measured ones, but small ones can be far off, and in four salts with nearly degenerate d orbitals Fe's Mössbauer splittings were mostly 1.6 to 3 times too large."}, "notes": ["The gradients are for atoms at rest. Vzz is the tensor's principal value of largest size. A coupling is the size of eQVzz/h, for the isotope's tabulated quadrupole moment Q (Stone, IAEA, INDC(NDS)-0833, 2021).", "Spin–orbit coupling is left out, which can move the gradients at and beside Cm. In our tests it moved some heavy elements' by next to nothing, and Bi's in Bi₂Se₃ by over half.", "The gradients are those of the magnetic state, whose order, uneven filling of the orbitals or slight distortion can give a site a gradient or an asymmetry that the structure's symmetry forbids. Where it makes a site's atoms differ, the largest is given. An NQR line leaves out the hyperfine field of that order, which would split it.", "The remaining notes are on the crystal's structure and ground state.", "Nearly all the compounds of Cm from which the hull is built are copies of like elements' compounds, so a missing competing phase is likelier than usual.", "A partly filled 5f shell has several states in r²SCAN, and a calculation can end in one that is up to 0.1 eV per atom above the lowest, with another gap and another ranking of the magnetic orders.", "The ground state's moments on curium are the spins alone, without the orbital moments that spin–orbit coupling brings. The real moments on curium, and their order, may be quite different, or they may vanish.", "r²SCAN can choose the wrong magnetic order in a metal."], "caution": "Some of these results are doubtful; see the notes after them.", "values": {"sites": {"Sc": {"Vzz_1e21_V_per_m2": 0.59, "asymmetry": 0.0, "Vzz_axis": "along c", "isotope": "45Sc", "quadrupole_coupling_size_MHz": 3.15, "highest_NQR_line_MHz": 0.674}, "Cm": {"Vzz_1e21_V_per_m2": null}, "O": {"Vzz_1e21_V_per_m2": 3.91, "asymmetry": 0.91, "isotope": "17O", "quadrupole_coupling_size_MHz": 2.42, "highest_NQR_line_MHz": 0.649}}}, "structure": {"cell": {"a": 3.683, "c": 5.168}, "sites": [["Sc", "1a", 0, 0, 0], ["Cm", "1d", 0.5, 0.5, 0.5], ["O", "4i", 0, 0.5, 0.2439]], "relaxed_in": "r²SCAN", "starting_structure": "a guess, made by putting other elements into a structure that a learned potential had relaxed, and scaling its cell"}, "ground_state": {"method": "r²SCAN", "program": "dft", "energy_above_hull_meV_per_atom": 163, "magnetic_order": "ferromagnetic"}, "notes_on_the_results": {"notes": ["In 10²¹ V/m², Vzz comes out as −3.69 (asymmetry 0.00) at Cm. That isn't given as a value, since the f shell may be partly filled, and this calculation can't be relied on for which of its orbitals are filled.", "At O, a coarser mesh of k-points may change the gradient by up to a quarter, or by 0.04 × 10²¹ V/m² where it is small.", "Where the asymmetry is near 1, Vzz's sign and axis say little.", "The remaining notes are on the crystal's structure and ground state.", "r²SCAN puts the filled 5f levels of curium too high and the empty ones too low, which can close a gap, and then makes its magnetic order unreliable. Such salts are usually insulators, so the real crystal may well have a gap."]}, "run_times": {"this_property": ["r²SCAN single point with electric field gradients, 2 runs (6 atoms, spin-polarised): 19 s (2,592 k-points) and 56 s (5,324 k-points) on 16 vCPUs (Intel Xeon)."]}}